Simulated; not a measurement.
{"formula": "CrCo3Ni2", "space_group": "C2/m", "property": "relaxed structure and formation energy", "method": {"name": "r²SCAN", "program": "dft", "known_error": "On magnetic metals in our tests, it missed measured formation enthalpies by 0.08 eV per atom and volumes by 2% on average. Its competing phases and elements may have used any of our builds. Put on one zero, their energies agreed within 0.13 meV per atom in nine of ten, but about one magnetic run in fifty ended in another state."}, "notes": ["A learned potential took the relaxation's first steps, and DFT finished it. No distortion of lower symmetry was looked for, except any that an order of spins or orbitals brings, so the crystal may be unstable against one.", "The hull is built from a list of measured and predicted phases of these elements, in the same method. Most of those were relaxed by a learned potential and then loosely by DFT, which in a few left the potential's cell as it was.", "In our tests the cohesive energies of 22 transition metals missed by 0.4 eV per atom on average, and a compound carries its elements' errors in proportion.", "The states at the Fermi level are averaged over about 0.1 eV.", "A label such as Co1 counts that element's sites, in the structure's order.", "The formation energy is relative to antiferromagnetic bcc Cr, ferromagnetic fcc Co (lower in r²SCAN than its usual form) and ferromagnetic fcc Ni.", "Our list of phases has no other structure of this formula, so none was compared.", "r²SCAN puts the magnetic metals Cr, Fe and Co too low in energy beside many of their compounds, so one that has been made can seem unstable, most of all where that element is among its competing phases. In our tests, the formation energies of CoSb, Co₂P, Zr₂Co, HfCo₂, FeGe, FeSi and Cr₃Si lay about 0.1 to 0.2 eV per atom above measured ones, but those of Pt's alloys with Cr or Fe (CrPt₃, FePt, FePt₃ and Fe₃Pt) lay about as far below.", "r²SCAN can give a metal moments that are too large, or that the real one lacks, and can choose the wrong order."], "structure": {"cell": {"a": 8.78, "b": 4.913, "c": 7.369, "beta": 123.71}, "sites": [["Cr", "4i", 0.2463, 0, 0.6623], ["Co", "4g", 0, 0.2456, 0], ["Co", "8j", -0.0021, 0.2524, 0.3287], ["Ni", "4i", 0.2491, 0, 0.9998], ["Ni", "4i", 0.2521, 0, 0.3335]], "relaxed_in": "r²SCAN", "before_relaxation": {"source": "a calculated one from the Alexandria database", "space_group": "C2/m", "cell": {"a": 8.646, "b": 4.972, "c": 7.453, "beta": 124.86}, "sites": [["Cr", "4i", 0.2487, 0, 0.6653], ["Co", "4g", 0, 0.2493, 0], ["Co", "8j", 0.0014, 0.2491, 0.3341], ["Ni", "4i", 0.2478, 0, 0.996], ["Ni", "4i", 0.2533, 0, 0.3366]]}}, "values": {"formation_energy_eV_per_atom": 0.092, "energy_above_hull_meV_per_atom": 111, "cohesive_energy_eV_per_atom": 4.4, "band_gap_eV": 0.0, "states_at_fermi_level_per_eV_per_atom": 0.72, "unenhanced_sommerfeld_coefficient_mJ_per_K2_per_mol_of_atoms": 1.7, "density_g_per_cm3": 8.7, "volume_Å3_per_atom": 11.02, "magnetic_order": "ferrimagnetic", "kind_of_order_is_decided_in_this_method": true, "net_moment_μB_per_formula_unit": 2.88, "dimensions_of_bonding": 3, "is_polar": false, "nearest_neighbours_Å": {"Co–Co": 2.41, "Ni–Ni": 2.44, "Cr–Ni": 2.45}, "neighbours": {"Cr": "4 Ni (1 at 2.45, 2 at 2.46 and 1 at 2.47 Å) and 8 Co at 2.51 to 2.56 Å [cuboctahedron]", "Co1": "4 Co (1 at 2.41, 2 at 2.43 and 1 at 2.50 Å), 6 Ni (2 at 2.50, 2 at 2.52 and 2 at 2.53 Å) and 2 Cr at 2.56 Å [cuboctahedron]", "Co2": "4 Co (2 at 2.43, 1 at 2.48 and 1 at 2.50 Å), 5 Ni (1 at 2.49, 2 at 2.50 and 2 at 2.54 Å) and 3 Cr (1 at 2.51, 1 at 2.52 and 1 at 2.53 Å) [cuboctahedron]", "Ni1": "3 Ni (1 at 2.44 and 2 at 2.46 Å), 1 Cr at 2.47 Å and 8 Co (6 at 2.50 and 2 at 2.53 Å) [cuboctahedron]", "Ni2": "1 Ni at 2.44 Å, 3 Cr (1 at 2.45 and 2 at 2.46 Å) and 8 Co (2 at 2.49, 2 at 2.52 and 4 at 2.54 Å) [cuboctahedron]"}, "shortest_distances_of_other_pairs_Å": {"Cr–Cr": 3.45}, "lowest_mixture_of_other_formulas": [{"formula": "CoNi", "space_group": "Pmma", "share_of_atoms": 0.5, "formation_energy_eV_per_atom": -0.024, "structure_is_from": "our own calculations"}, {"formula": "Co3Ni", "space_group": "P6_3/mmc", "share_of_atoms": 0.333, "formation_energy_eV_per_atom": -0.021, "structure_is_from": "the Materials Project"}, {"formula": "Cr", "share_of_atoms": 0.167}], "energy_above_that_mixture_meV_per_atom": 111}, "run_times": {"relaxation_and_ground_state": ["The learned potential PET-OMat, first guess at the structure, which DFT may not use (12 atoms): 8 s on 4 vCPUs (Intel Xeon).", "r²SCAN single point, 2 runs (12 atoms): 23 s (245 k-points, light settings) and 34 s (75 k-points, spin-polarised) on 4 vCPUs (Intel Xeon).", "r²SCAN single point, 81 runs (spin-polarised): from 8 s to 1.9 min (both of those: 12 atoms, 245 k-points, light settings) on 16 vCPUs, summing to 54 min.", "r²SCAN relaxation, 7 runs (12 atoms, spin-polarised): from 23 s (288 k-points, 7 steps) to 8.2 min (320 k-points, 13 steps) on 16 vCPUs, summing to 14 min.", "r²SCAN single point with band energies, 2 runs (12 atoms, 640 k-points, bands at 234 k-points, spin-polarised): 61 to 83 s each on 16 vCPUs (Intel Xeon).", "Together these used 19 vCPU-hours."]}}